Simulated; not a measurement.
{"formula": "YCu2", "space_group": "Imma", "property": "relaxed structure and ground state", "method": {"name": "r²SCAN", "program": "VASP 6.6.1", "in_general": "The crystal is relaxed with density functional theory in VASP, a plane-wave PAW code, using r²SCAN, a meta-GGA functional, with spin. DFT starts from a learned potential's guess (PET-MAD or PET-OMat) where that lies near the starting structure, and from the starting structure too where the guess goes far. A few collinear magnetic orders are tried wherever a moment survives, and the relaxation keeps the starting symmetry unless such an order lowers it. All this is at 0 K, for perfectly ordered crystals, without zero-point energy, spin–orbit coupling, a Hubbard U or long-range dispersion forces. VASP gives the energies, forces and stresses, and our own optimiser moves the atoms and the cell, with the stress corrected for the finite cutoff."}, "values": {"volume_Å3_per_atom": 17.66, "density_g_per_cm3": 6.77, "formation_energy_eV_per_atom": -0.246, "cohesive_energy_eV_per_atom": 4.22, "band_gap_eV": 0.0, "magnetic_order": "none"}, "structure": {"cell": {"a": 4.285, "b": 6.868, "c": 7.203}, "sites": [["Y", "4e", 0, 0.25, 0.0437], ["Cu", "8h", 0, 0.0537, 0.6652]], "relaxed_in": "r²SCAN", "starting_structure": "a measured one from the Crystallography Open Database", "before_relaxation": {"space_group": "Imma", "cell": {"a": 4.308, "b": 6.891, "c": 7.303}, "sites": [["Y", "4e", 0, 0.25, 0.046], ["Cu", "8h", 0, 0.052, 0.662]]}}, "measured": ["Measured at an unlisted temperature: a = 4.308 Å, b = 6.891 Å and c = 7.303 Å (Kejriwal and Ryba, Acta Crystallographica 16, 853, 1963; COD 2310298). The relaxed volume is 2.2% smaller. In the measured cell, the relaxed fractional coordinates put every atom within 0.03 Å of its measured place."], "notes_on_the_results": {"notes": ["Relaxed YCu₂: space group Imma, 6 atoms in the primitive cell, 17.66 Å³ per atom, 6.77 g/cm³", "Neighbours: Y has 12 Cu at 2.94 to 3.12 Å and 4 Y (2 at 3.49 and 2 at 3.66 Å). Cu has 4 Cu (2 at 2.47, 1 at 2.49 and 1 at 2.70 Å) and 6 Y at 2.94 to 3.12 Å.", "Formation energy: −0.246 eV per atom, from hcp Y (space group P6_3/mmc, ferromagnetic in r²SCAN, unlike the real metal; the moments lower it by about 40 meV per atom) and fcc Cu (space group Fm-3m).", "Cohesive energy: 4.22 eV per atom, from free atoms. The elements' own are Y 4.13, Cu 3.89.", "Magnetism: no moments. No lower state came from starting with parallel spins.", "Band gap (r²SCAN): none, so it is a metal. The density of states at the Fermi level, averaged over about 0.1 eV, is 0.61 per eV per atom."]}, "run_times": {"this_calculation": ["VASP, r²SCAN single point, 3 runs (6 atoms, light settings): from 58 s (45 k-points, spin-polarised) to 2.1 min (256 k-points, spin-polarised) on 4 vCPUs (Intel Xeon), summing to 4.3 min.", "VASP, r²SCAN single point (6 atoms, 500 k-points): 79 s on 16 vCPUs (AMD EPYC).", "The learned potential PET-OMat, finite-difference Hessian to precondition DFT's relaxation, 2 runs (6 atoms): 7 to 8 s each on 4 vCPUs (AMD EPYC).", "VASP, r²SCAN relaxation, 2 runs (6 atoms, 5 steps): 4.2 min (180 k-points) and 8.4 min (500 k-points) on 16 vCPUs (AMD EPYC).", "VASP, r²SCAN single point with band energies (6 atoms, 500 k-points, bands at 195 k-points): 3.2 min on 16 vCPUs (AMD EPYC).", "Together these used 4.9 vCPU-hours."]}}